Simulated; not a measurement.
{"material": "amorphous SiO₂/largely crystalline HfO₂ with an oxide layer of 50% Al and 50% Ti, at 3.6×10¹⁴ cations/cm²", "family": "thinner and thicker dipole layers between amorphous silica and largely crystalline hafnia", "design": {"dopant": "Al", "codopant": "Ti", "share": 50, "cations": 4}, "added_cations_1e14_per_cm2": {"Al": 1.81, "Ti": 1.81}, "method": "Learned potentials made this structure. NEP89 quenched the two films, and PET-MAD relaxed them, and then, with every mass set to 25 u, melted the middle of the stack at 5000 K, held it at 3200 K for 4.5 ps, cooled it to 1400 K in 9 ps and then to 100 K, and relaxed it. r²SCAN at 500 eV (PAW, Γ point, dipole correction) then relaxed it for up to 12 steps, towards 0.12 eV/Å. Atoms tagged 0 stayed where the potentials put them, and those tagged 2 moved as one body. The undoped stacks' and crystalline oxides' values were calculated beforehand in the DFT code, with the same PAW files. A threshold shift is the vacuum step of a blank, which is the same stack with a layer of HfO₂, less this stack's. The blank's layer has as many cations as this one. What HSE06 adds to the blank is taken from a blank with eight. No cell was tested for whether bonds still join the silica to the hafnia.", "check_against_measurements": "At this dose the method failed its check. With La, Al and Y, mean shifts from the blank were 0.165 V off, where predicting no shift gives 0.166, though the three came out in the measured order. From the stack with no layer, which wasn't the check's zero, they were 0.05 V off. The measured values were interpolated or scaled from other doses, and the other elements and quantities are unchecked at this one. Measured with Al alone, in other stacks: +40 mV for each 10¹⁴/cm² (Suarez-Segovia et al., IEEE Electron Device Letters), and +0.12 V for 0.56 nm of its oxide (Zheng et al., IEEE Transactions on Electron Devices, 2022). Measured with Ti alone, in other stacks: about +0.25 V for 1 nm of its oxide (Maeng et al., Applied Physics Letters 96, 082905, 2010).", "limits": "There is no silicon channel, gate metal or fixed charge, and the layer was put at the interface by hand. The potentials have no explicit long-range electrostatics. PET-MAD's energies favour large dipoles more than r²SCAN's do, so it probably exaggerates differences between layers. The slab's free faces can set its gap. The melt's height is fixed by an assumed volume for each oxide, which the added thickness mostly repeats.", "note": "This is one small glass. Its step scatters from glass to glass by 0.6 to 1.2 V, depending on the layer, so only the mean of many is a prediction. A state's shares are as the DFT code divides it among the atoms, and another division would give other shares.", "zero_of_the_shifts": "The blank only adds HfO₂ to HfO₂, which should shift nothing, yet its vacuum step lies 0.21 ± 0.05 V from that of the stack with no layer, for an unknown cause. So the zero of these shifts is unsure by about that much, and those from the blank were mostly more negative than the measured ones.", "threshold_shift_of_all_cells_V": {"mean": 0.027, "standard_error": 0.071, "cells": 127, "mean_from_the_stack_with_no_layer": 0.244}, "r2SCAN": {"vacuum_step_hafnia_less_silica_eV": -1.12, "slab_gap_eV": 3.377, "highest_filled_state_shares": {"O": 0.95, "Si": 0.0, "Hf": 0.05, "Ti": 0.0, "Al": 0.0}, "lowest_empty_state_shares": {"O": 0.19, "Si": 0.0, "Hf": 0.04, "Ti": 0.77, "Al": 0.0}, "threshold_shift_V": -0.766, "largest_force_left_eV_per_angstrom": 0.196, "dopants": {"Al": {"effective_coordination_number": 4.7, "oxygen_bond_angstrom": 1.844, "share_of_its_oxygens_on_Si": 0.1, "share_of_its_oxygens_on_Hf": 0.9}, "Ti": {"effective_coordination_number": 4.45, "oxygen_bond_angstrom": 1.915, "share_of_its_oxygens_on_Si": 0.3, "share_of_its_oxygens_on_Hf": 0.7}}, "Si_O_Si_bridges": 42, "oxygens_on_one_Si": 12, "O_O_bonds": 0}, "structure_from_the_learned_potentials": {"cell_angstrom": [10.5, 10.5, 28.0], "elements": "O O Si O Si Si Si O O O O Si O O O O O O O Si O Si O Si O Si Si O O Si O Si O O O O O Si O O Si O Si Si O O Si O O O O Si Si O O O Si O Si O O O O O O O O Si O Si Si O Hf O O Hf O Hf O O Hf O Hf O O O O O Hf Hf O O Hf O O O O Hf O O Hf O O O O O O O Hf Hf O O O O Hf O Hf O Hf Hf O O Hf Hf Hf O O Hf O O Hf O Hf O O O O Hf O Hf O O O O Ti O O O Al O O Al O Ti O", "tags": "01110001101101101001010101101101101111000100010111111011000110001001110122111111122221211221121121211211112212212122222112221121222221112211212111111111111", "positions_angstrom": [[1.367, 3.552, 9.086], [1.739, 3.05, 11.79], [6.847, 4.917, 9.593], [5.563, 4.906, 13.061], [2.68, 0.043, 7.291], [1.785, 3.06, 7.589], [7.221, 2.867, 5.974], [6.279, 7.405, 12.585], [1.087, 10.216, 12.007], [1.906, 1.447, 7.522], [6.719, 9.842, 11.622], [2.982, 7.731, 11.989], [5.672, 4.278, 8.678], [1.627, 0.96, 15.954], [3.614, 6.297, 12.141], [3.459, 10.0, 8.637], [2.992, 4.448, 13.766], [0.466, 3.497, 6.664], [2.461, 7.602, 8.616], [2.122, 3.152, 13.376], [6.526, 1.433, 5.573], [1.249, 8.958, 13.007], [8.234, 2.994, 7.327], [7.763, 10.339, 10.477], [9.153, 5.465, 6.597], [6.564, 5.878, 12.215], [8.42, 2.707, 11.061], [6.089, 9.77, 6.807], [7.902, 1.42, 10.241], [6.679, 8.884, 12.933], [8.081, 5.749, 8.915], [0.249, 10.268, 10.61], [9.832, 3.4, 10.677], [5.876, 3.805, 6.187], [3.047, 4.676, 17.542], [3.046, 1.924, 13.937], [6.193, 5.949, 10.642], [0.818, 2.826, 10.446], [10.291, 7.312, 7.91], [7.688, 7.738, 7.385], [4.943, 3.433, 7.498], [3.844, 2.264, 16.694], [8.811, 6.591, 7.718], [9.366, 3.856, 6.444], [3.839, 0.305, 6.143], [3.729, 8.488, 10.783], [5.399, 0.698, 6.54], [0.591, 1.259, 10.105], [7.331, 3.799, 10.652], [8.62, 3.909, 14.528], [4.324, 6.611, 14.657], [8.809, 5.491, 14.173], [8.258, 2.35, 14.181], [5.242, 8.067, 8.597], [6.587, 0.874, 17.186], [9.22, 1.436, 15.166], [3.756, 8.474, 9.168], [8.5, 3.417, 5.055], [6.584, 8.789, 7.974], [5.502, 9.285, 14.003], [10.107, 6.451, 14.136], [1.533, 9.385, 6.994], [3.312, 3.668, 7.288], [7.314, 9.8, 9.023], [7.991, 9.087, 13.869], [0.505, 9.265, 9.387], [5.182, 1.82, 7.73], [3.158, 1.428, 15.473], [8.546, 2.236, 12.593], [4.128, 5.541, 13.488], [1.046, 8.33, 8.173], [9.224, 9.888, 11.001], [8.353, 9.624, 21.411], [4.855, 0.559, 22.938], [3.689, 7.081, 17.03], [8.515, 0.188, 17.771], [10.268, 5.802, 17.573], [3.149, 2.93, 18.691], [8.174, 9.422, 19.202], [10.291, 8.624, 17.052], [9.983, 2.891, 18.77], [10.1, 5.492, 21.129], [1.348, 4.372, 21.415], [3.103, 0.236, 21.126], [3.101, 5.483, 21.12], [9.208, 3.394, 16.989], [10.103, 0.241, 21.118], [5.031, 1.78, 19.034], [4.054, 8.407, 15.528], [6.602, 6.959, 22.511], [1.35, 0.558, 22.939], [8.07, 5.601, 12.717], [6.591, 10.422, 15.306], [1.348, 3.0, 22.889], [5.557, 9.024, 16.792], [1.101, 3.251, 17.257], [4.847, 3.001, 22.893], [8.226, 5.288, 17.449], [3.1, 2.957, 20.933], [8.363, 6.92, 18.831], [6.544, 7.989, 18.732], [8.349, 5.811, 22.945], [2.885, 8.692, 13.42], [4.871, 6.862, 19.237], [1.629, 6.665, 18.87], [1.293, 3.99, 19.39], [10.101, 8.214, 20.932], [6.601, 8.212, 20.928], [4.886, 5.472, 17.752], [10.102, 6.962, 22.517], [4.852, 5.81, 22.934], [4.837, 4.159, 19.326], [10.103, 2.965, 20.931], [8.406, 4.226, 19.295], [3.102, 6.956, 22.508], [3.102, 8.209, 20.924], [10.103, 1.708, 22.513], [6.603, 0.24, 21.121], [6.602, 1.706, 22.516], [4.568, 0.309, 17.707], [8.168, 1.761, 19.035], [8.353, 0.558, 22.939], [1.352, 9.623, 21.41], [3.102, 1.706, 22.517], [10.294, 7.619, 18.772], [2.626, 1.002, 18.546], [8.351, 8.253, 22.884], [3.121, 8.024, 18.779], [4.851, 8.251, 22.882], [8.354, 3.0, 22.886], [4.851, 4.368, 21.414], [6.602, 5.487, 21.123], [8.352, 4.375, 21.416], [1.281, 9.258, 19.183], [8.067, 9.429, 16.276], [6.491, 3.996, 17.474], [1.354, 8.252, 22.883], [4.853, 9.622, 21.41], [4.836, 9.436, 19.23], [9.384, 8.125, 15.213], [1.354, 5.81, 22.94], [4.236, 0.184, 15.52], [6.597, 2.961, 20.936], [8.185, 6.259, 15.512], [6.569, 2.791, 18.902], [6.808, 1.689, 14.429], [1.345, 7.707, 11.92], [0.813, 3.152, 14.349], [1.371, 5.093, 17.92], [0.379, 9.053, 14.309], [2.861, 9.375, 17.157], [1.444, 10.45, 17.71], [10.394, 0.964, 17.873], [0.198, 2.4, 15.877], [6.522, 6.553, 17.316]]}, "structure_after_r2SCAN": {"cell_angstrom": [10.5, 10.5, 28.0], "elements": "O O Si O Si Si Si O O O O Si O O O O O O O Si O Si O Si O Si Si O O Si O Si O O O O O Si O O Si O Si Si O O Si O O O O Si Si O O O Si O Si O O O O O O O O Si O Si Si O Hf O O Hf O Hf O O Hf O Hf O O O O O Hf Hf O O Hf O O O O Hf O O Hf O O O O O O O Hf Hf O O O O Hf O Hf O Hf Hf O O Hf Hf Hf O O Hf O O Hf O Hf O O O O Hf O Hf O O O O Ti O O O Al O O Al O Ti O", "tags": "01110001101101101001010101101101101111000100010111111011000110001001110122111111122221211221121121211211112212212122222112221121222221112211212111111111111", "positions_angstrom": [[1.367, 3.552, 9.086], [1.556, 3.213, 11.75], [6.802, 4.987, 9.585], [5.408, 5.054, 12.97], [2.68, 0.043, 7.291], [1.785, 3.06, 7.589], [7.221, 2.867, 5.974], [5.822, 7.598, 12.402], [0.97, 10.279, 12.017], [1.906, 1.447, 7.522], [6.618, 10.005, 11.599], [2.821, 7.78, 11.967], [5.672, 4.278, 8.678], [1.192, 1.11, 15.843], [3.35, 6.307, 12.134], [3.459, 10.0, 8.637], [2.887, 4.468, 13.793], [0.466, 3.497, 6.664], [2.461, 7.602, 8.616], [1.885, 3.295, 13.332], [6.526, 1.433, 5.573], [1.095, 9.022, 13.018], [8.234, 2.994, 7.327], [7.682, 10.433, 10.451], [9.153, 5.465, 6.597], [6.322, 6.098, 12.107], [8.304, 2.772, 10.975], [6.089, 9.77, 6.807], [7.744, 1.511, 10.15], [6.532, 8.956, 12.848], [8.081, 5.749, 8.915], [0.2, 10.306, 10.577], [9.712, 3.41, 10.52], [5.876, 3.805, 6.187], [2.554, 4.896, 17.413], [2.677, 1.963, 13.826], [6.059, 6.065, 10.515], [0.717, 2.863, 10.397], [10.291, 7.312, 7.91], [7.688, 7.738, 7.385], [4.943, 3.433, 7.498], [3.394, 2.404, 16.566], [8.811, 6.591, 7.718], [9.366, 3.856, 6.444], [3.839, 0.305, 6.143], [3.622, 8.508, 10.779], [5.399, 0.698, 6.54], [0.573, 1.288, 10.073], [7.24, 3.924, 10.712], [8.326, 4.142, 14.308], [4.164, 6.673, 14.654], [8.532, 5.732, 14.064], [7.98, 2.59, 14.012], [5.242, 8.067, 8.597], [6.095, 1.133, 17.11], [8.848, 1.704, 15.078], [3.756, 8.474, 9.168], [8.5, 3.417, 5.055], [6.584, 8.789, 7.974], [5.462, 9.442, 13.987], [9.89, 6.582, 14.164], [1.533, 9.385, 6.994], [3.312, 3.668, 7.288], [7.314, 9.8, 9.023], [7.99, 8.769, 13.464], [0.505, 9.265, 9.387], [5.182, 1.82, 7.73], [2.724, 1.528, 15.375], [8.456, 2.287, 12.501], [3.965, 5.609, 13.468], [1.046, 8.33, 8.173], [9.157, 10.014, 10.942], [7.846, 9.808, 21.276], [4.348, 0.743, 22.803], [3.208, 7.277, 16.888], [8.119, 0.293, 17.534], [9.804, 6.082, 17.427], [2.651, 3.137, 18.577], [7.64, 9.615, 19.009], [9.63, 9.008, 17.038], [9.489, 3.067, 18.636], [9.593, 5.676, 20.994], [0.841, 4.557, 21.28], [2.596, 0.42, 20.991], [2.594, 5.667, 20.985], [8.814, 3.666, 16.843], [9.596, 0.425, 20.983], [4.539, 1.975, 18.952], [3.818, 8.508, 15.466], [6.095, 7.143, 22.376], [0.843, 0.742, 22.804], [7.843, 5.963, 12.605], [6.032, 10.947, 15.201], [0.841, 3.184, 22.754], [5.186, 9.211, 16.808], [0.69, 3.417, 17.171], [4.34, 3.185, 22.758], [7.77, 5.5, 17.315], [2.593, 3.141, 20.798], [7.878, 7.098, 18.726], [6.049, 8.157, 18.61], [7.842, 5.996, 22.81], [2.75, 8.746, 13.401], [4.37, 7.033, 19.073], [1.133, 6.89, 18.754], [0.782, 4.231, 19.259], [9.594, 8.399, 20.797], [6.094, 8.397, 20.793], [4.414, 5.636, 17.585], [9.595, 7.146, 22.382], [4.345, 5.994, 22.799], [4.346, 4.353, 19.169], [9.596, 3.149, 20.796], [7.909, 4.394, 19.15], [2.596, 7.14, 22.373], [2.595, 8.393, 20.789], [9.596, 1.892, 22.378], [6.096, 0.424, 20.986], [6.096, 1.89, 22.381], [4.1, 0.485, 17.674], [7.731, 1.913, 18.81], [7.846, 0.742, 22.804], [0.845, 9.807, 21.275], [2.595, 1.89, 22.382], [9.786, 7.842, 18.678], [2.148, 1.21, 18.451], [7.844, 8.437, 22.75], [2.642, 8.21, 18.661], [4.344, 8.435, 22.747], [7.847, 3.184, 22.752], [4.344, 4.552, 21.279], [6.096, 5.672, 20.988], [7.845, 4.559, 21.282], [0.795, 9.464, 19.055], [7.627, 9.882, 15.778], [6.032, 4.155, 17.323], [0.847, 8.436, 22.748], [4.346, 9.806, 21.275], [4.324, 9.614, 19.153], [9.061, 8.312, 15.061], [0.847, 5.995, 22.805], [3.848, 0.304, 15.401], [6.09, 3.145, 20.801], [7.818, 6.469, 15.376], [6.118, 2.937, 18.735], [6.465, 2.064, 14.191], [1.182, 7.784, 11.919], [0.558, 3.375, 14.274], [0.885, 5.33, 17.8], [0.245, 9.118, 14.34], [2.441, 9.592, 17.073], [0.991, 10.656, 17.605], [9.948, 1.171, 17.738], [-0.169, 2.63, 15.766], [6.057, 6.731, 17.171]]}, "run_times": ["melt and quench of 2 cells with the learned potential PET-MAD, 64 runs (155 atoms): 1,878 to 4,129 s each on 4 vCPUs (AMD EPYC, Intel Xeon).", "r²SCAN relaxation, 128 runs (155 atoms): 105 to 705 s each on 16 vCPUs (AMD EPYC, Intel Xeon).", "HSE06 single point, 4 runs (155 atoms): 358 to 824 s each on 16 vCPUs (AMD EPYC, Intel Xeon)."]}